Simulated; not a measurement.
{"formula": "BaFe2Se3", "space_group": "Pmc2_1", "property": "sound speeds, the Debye temperature, and rough estimates of the thermal conductivity", "method": {"name": "Christoffel's equation for sound, starting from the crystal as relaxed in r²SCAN", "program": "VASP 6.6.1", "in_general": "The elastic constants, from strained cells in the ground state's own method, give the speeds and the Debye temperature. Cahill's model gives the conductivity of a glass, and Slack's formula a rough one for the crystal, with no scattering calculated and the anharmonicity guessed from Poisson's ratio. In our test on 51 measured crystals, with r²SCAN's elastic constants, Slack's was typically off by a factor of 2.6, either way. The ground state's own program gives the stresses. Our own scripts fit the elastic constants to them, and apply the published formulas."}, "structure": {"cell": {"a": 5.389, "b": 9.233, "c": 12.249}, "sites": [["Ba", "2a", 0, 0.2222, 0], ["Ba", "2b", 0.5, 0.2717, 0.3655], ["Fe", "4c", 0.2643, 0.1128, 0.6782], ["Fe", "4c", 0.2653, 0.3973, 0.6974], ["Se", "2a", 0, 0.0606, 0.272], ["Se", "2a", 0, 0.2711, 0.5682], ["Se", "2a", 0, 0.4866, 0.3306], ["Se", "2b", 0.5, 0.0056, 0.0382], ["Se", "2b", 0.5, 0.2376, 0.8252], ["Se", "2b", 0.5, 0.4229, 0.0984]], "relaxed_in": "r²SCAN", "starting_structure": "a measured one from the Crystallography Open Database"}, "values": {"longitudinal_sound_speed_of_a_polycrystal_in_km/s": null, "shear_sound_speed_of_a_polycrystal_in_km/s": null, "Debye_mean_of_the_sound_speeds_in_km/s": null, "highest_sound_speed_in_any_direction_in_km/s": null, "lowest_sound_speed_in_any_direction_in_km/s": null, "acoustic_impedance_of_a_polycrystal_in_MRayl": null, "Debye_temperature_from_the_elastic_constants_in_K": null, "least_lattice_thermal_conductivity_at_300_K_by_Cahill's_model_in_W/(m_K)": null, "lattice_thermal_conductivity_at_300_K_by_Slack's_formula_in_W/(m_K)": null}, "notes_on_the_results": {"notes": ["Sound, from the elastic constants by VASP's r²SCAN: not settled, since a strained cell's calculation failed."]}, "run_times": {"this_calculation": ["VASP, check of an input that wasn't run, unfinished: 2 s on 16 vCPUs (AMD EPYC).", "VASP, r²SCAN single point, with its SCF unconverged (48 atoms, 24 k-points, spin-polarised, light settings): 13 h on 16 vCPUs (AMD EPYC).", "The learned potential PET-OMat, finite-difference Hessian to precondition DFT's relaxation (48 atoms): 26 s on 4 vCPUs (AMD EPYC).", "VASP, r²SCAN relaxation in a fixed cell for the elastic constants, unfinished (48 atoms, 54 k-points, spin-polarised): 10 h on 32 vCPUs (AMD EPYC).", "Together these used 535 vCPU-hours."]}}